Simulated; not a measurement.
{"formula": "BaSnTeO6", "space_group": "P-31c", "property": "effective masses", "method": {"name": "r²SCAN without spin–orbit coupling or phonons, as the bare bands' conductivity masses, averaged over each edge's carriers at 300 K", "program": "The DFT code and BoltzTraP2 26.3.1", "known_error": "We have no test on bands as narrow as its holes', whose masses depend strongly on the functional, and whose real carriers often hop as small polarons, while in our tests the electrons' masses of 12 semiconductors were 8% off HSE06's."}, "notes": ["A carrier's mass is the harmonic mean over directions.", "The distance to the next band is the least at one k-point, among the states within 0.1 eV of the edge.", "Coordinates of k are in the reciprocal axes of the conventional cell.", "The remaining notes are on the crystal's structure and ground state.", "The gap in r²SCAN is typically 20 to 30% too narrow, by our tests."], "structure": {"cell": {"a": 5.353, "c": 11.553}, "sites": [["Ba", "2b", 0, 0, 0], ["Sn", "2c", "1/3", "2/3", 0.25], ["Te", "2d", "2/3", "1/3", 0.25], ["O", "12i", 0.0185, 0.3924, 0.6536]], "relaxed_in": "r²SCAN", "starting_structure": "a calculated one from the Alexandria database"}, "values": {"electron_mass_mₑ": 0.47, "electron_masses_by_direction_mₑ": {"in the ab plane": 0.42, "along c": 0.62}, "electron_density_of_states_mass_mₑ": 0.47, "effective_density_of_conduction_states_at_300_K_per_cm3": 8.1e+18, "conduction_bottom_at": "Γ", "distance_to_the_next_conduction_band_eV": 0.58, "hole_mass_mₑ": 6.3, "hole_masses_by_direction_mₑ": {"in the ab plane": 8.4, "along c": 4.3}, "hole_density_of_states_mass_mₑ": 16, "effective_density_of_valence_states_at_300_K_per_cm3": 1.7e+21, "valence_top_at": "near k = (0.66, −0.32, 0.39)", "distance_to_the_next_valence_band_eV": 0.0}, "ground_state": {"method": "r²SCAN", "program": "dft", "energy_above_hull_meV_per_atom": 0, "magnetic_order": "none"}, "run_times": {"this_property": ["r²SCAN single point with band energies, 2 runs (18 atoms, 48 k-points): 9 s (bands at 1 k-point) and 18 s (bands at 35 k-points) on 4 vCPUs (AMD EPYC).", "r²SCAN single point with band energies, 4 runs (18 atoms, 48 k-points): from 12 s (bands at 154 k-points) to 31 s (bands at 320 k-points) on 16 vCPUs (AMD EPYC), summing to 75 s.", "BoltzTraP2, band interpolation and Boltzmann transport (18 atoms, 8 bands, 344 irreducible k-points): 6 s on 4 vCPUs (AMD EPYC).", "Together these used 22 vCPU-minutes."]}}